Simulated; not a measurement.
{"formula": "Ca2AgP", "space_group": "P2_1/m", "property": "electric field gradients and quadrupole couplings", "method": {"name": "r²SCAN", "program": "dft", "known_error": "In our tests on 74 crystals, 83 quadrupole couplings of various elements lay typically 10% from the measured ones, and within 25% four times in five, though small ones can be far off."}, "notes": ["The gradients are for atoms at rest. Vzz is the tensor's principal value of largest size. A coupling is the size of eQVzz/h, for the isotope's tabulated quadrupole moment Q (Stone, IAEA, INDC(NDS)-0833, 2021). A site's number counts its element's sites in the structure's order."], "caution": "The crystal's structure or ground state is in some doubt; see the notes after the results.", "values": {"sites": {"Ca1": {"Vzz_1e21_V_per_m2": 0.74, "asymmetry": 0.38, "Vzz_axis": "towards a neighbouring P", "isotope": "43Ca", "quadrupole_coupling_size_MHz": 0.73, "highest_NQR_line_MHz": 0.154}, "Ca2": {"Vzz_1e21_V_per_m2": -0.34, "asymmetry": 0.17, "Vzz_axis": "along a", "isotope": "43Ca", "quadrupole_coupling_size_MHz": 0.332, "highest_NQR_line_MHz": 0.071}, "Ag": {"Vzz_1e21_V_per_m2": 15.8, "asymmetry": 0.59}, "P": {"Vzz_1e21_V_per_m2": -1.01, "asymmetry": 0.59}}}, "structure": {"cell": {"a": 5.964, "b": 4.347, "c": 7.886, "beta": 110.04}, "sites": [["Ca", "2e", 0.2104, 0.25, 0.4296], ["Ca", "2e", 0.2293, 0.25, 0.9306], ["Ag", "2e", 0.6581, 0.25, 0.7833], ["P", "2e", 0.6672, 0.25, 0.2936]], "relaxed_in": "r²SCAN", "starting_structure": "a calculated one from the Open Quantum Materials Database"}, "ground_state": {"method": "r²SCAN", "program": "dft", "energy_above_hull_meV_per_atom": 105, "magnetic_order": "none"}, "notes_on_the_results": {"notes": ["The remaining notes are on the crystal's structure and ground state.", "In r²SCAN, a gap as narrow as this crystal's is often half the real one, or less."]}, "run_times": {"this_property": ["r²SCAN single point with electric field gradients (8 atoms, 210 k-points): 18 s on 4 vCPUs (Intel Xeon)."]}}